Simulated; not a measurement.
{"film": "amorphous ZrO₂", "guest": "Sn", "method": "Plane-wave PAW DFT in our DFT code, at Γ, in fixed periodic cells with one added atom of the guest. Many starts were proposed by a learned potential, and r²SCAN found every structure here, with a cutoff of 330 eV, coarse grids and a held total spin. Energies are single points at those structures, with a free spin and the program's search for lower electronic states, in r²SCAN, r²SCAN+rVV10 and PBEsol at 570 eV, and in HSE06 and DD-PBE0 at 510 eV. (The cutoffs are smooth, and the program's warnings quote their upper ends, 10% higher.) Another method may prefer another site, spin or path than r²SCAN's. DD-PBE0 is PBE0 with 1/ε∞ of exact exchange, here 0.22. A full shell with a wide gap was tested for a magnetic state only in r²SCAN. There is no spin–orbit coupling, and no thermal or zero-point term. A cell's highest filled and lowest empty Kohn–Sham levels are given where they lie at the guest, shifted for its images, which can put them outside the gap.", "cells": "The film is modelled by 6 periodic cells, with no surface, which were chosen from 12 for a low energy and a wide gap. First the learned potential PET-MAD-S 1.6 quenched them from the melt at a median rate of about 70 K/ps, with springs to keep hot anions from pairing. r²SCAN, in an earlier build of our DFT code, then aged each by keeping whichever of over 100 local disturbances lowered it, and r²SCAN+rVV10 relaxed it to zero stress. This record uses 3 of them.", "check_against_measurements": "We found no measured energy of solution or charge level to check these against. Ten ions' bonds in silica, two silicate glasses and As₂Se₃ were a mean of 3.7% from those in X-ray absorption, and mostly too long, which missed our mark of 3%. The measured ions have compensating charges nearby, which these lack, and six are in a glass of another composition.", "known_errors": "Cells scatter by a median 0.14 eV, and in 10 trials another seed's first search moved the stablest energy by a mean of 0.15 eV (each about 6% of a typical one), and at worst by 0.65 eV. In cells four times as large, 9 energies at charge +1 moved by a mean of 0.02 eV (about 1%), 16 at +2 by 0.10 eV (2%), and 10 at higher charges by 0.25 eV (5%), and at worst by 0.53 eV. About a tenth of charged sites have a potential that is centred away from the guest, and can be further off. VASP's r²SCAN, at the same structures, differed from 21 energies of solution by a mean of 0.04 eV (1.5%). A search twice as hard found a site over 0.1 eV lower for 16 of 81 charges, and ended that much higher for 3. Real films have rarer and deeper sites, and other defects, than a few small cells do, and their density may differ.", "film_alone": {"atoms_in_a_cell": {"O": 72, "Zr": 36}, "density_g_per_cm3": 5.51, "r²SCAN_permittivity_at_Γ_as_a_median_of_three_cells": {"static": 21.48, "optical": 4.61}, "gap_at_Γ_eV": {"r²SCAN": 4.1, "r²SCAN+rVV10": 4.09, "PBEsol": 3.59, "HSE06": 5.17, "DD-PBE0": 5.66}}, "definitions": "An energy of solution is that of moving one atom from its own crystal (white (β) Sn, relaxed in each semilocal method on a dense mesh), or from the vacuum, to the lowest site found in a cell. Any electrons go to or from the middle of that method's gap. A real contact sets another Fermi level, and each eV higher adds the charge × 1 eV, so a negative energy needn't mean that the metal dissolves. A charge is the whole cell's, and needn't be the guest's oxidation state. Its images are corrected by Kumagai and Oba's scheme. Charges from 0 to +4 were tried. A learned potential relaxed over 100 starts in a cell, in its voids and its bonds, and at each charge r²SCAN relaxed the lowest few and some others. In cell 1 r²SCAN also started from low sites found there for Ru, Au and W. In cell 2 r²SCAN also started from low sites found there for Mo and Ca. In cell 3 r²SCAN also started from low sites found there for Ge, Ir and Ni. The guest replaces no atom, so a slow reaction with the film could end lower. A charge has values only if r²SCAN leaves no loose electron, hole or spin in the film in at least half of the cells, though the film's own bonds may take up or give a pair of electrons. A level under 0 or over the gap lies in a band. Two of the film's atoms count as bonded up to 0.33 Å over their covalent radii's sum, unless both are Si, Ge, B or P and they share two or more N, O or C neighbours. A bond is listed as broken or made only if their distance also changes by over 0.5 Å, and a metal's contacts with metals, Si or Ge aren't listed.", "stablest_charge_at_mid-gap": {"r²SCAN": "+4", "r²SCAN+rVV10": "+4", "PBEsol": "+4", "HSE06": "+4", "DD-PBE0": "+4"}, "its_mean_energy_of_solution_eV": {"from_its_crystal": {"r²SCAN": -0.55, "r²SCAN+rVV10": -0.81, "PBEsol": -0.31}, "from_the_free_atom": {"r²SCAN": -3.68, "r²SCAN+rVV10": -4.2, "PBEsol": -3.88, "HSE06": -4.11, "DD-PBE0": -3.99}}, "references'_moments_μB": {"the_free_atom": 2.0}, "mean_charge_levels_over_the_valence_edge_eV": {"r²SCAN": {"+4/+2": 2.33, "+2/0": 3.36}, "r²SCAN+rVV10": {"+4/+2": 2.31, "+2/0": 3.35}, "PBEsol": {"+4/+2": 1.9, "+2/0": 2.93}, "HSE06": {"+4/+2": 3.04, "+2/0": 4.1}, "DD-PBE0": {"+4/+2": 3.24, "+2/0": 4.31}}, "methods_agree_on": {"the_stablest_charge": true, "the_sign_from_its_crystal": true, "the_sign_from_the_free_atom": true}, "by_charge": {"0": {"mean_from_its_crystal_eV": {"r²SCAN": 2.63, "r²SCAN+rVV10": 2.34, "PBEsol": 2.16}, "mean_from_the_free_atom_eV": {"r²SCAN": -0.5, "r²SCAN+rVV10": -1.05, "PBEsol": -1.4, "HSE06": -0.17, "DD-PBE0": -0.19}, "r²SCAN_lowest_sites": {"cell 1": {"from_its_crystal_eV": 2.85, "film's_bonds_changed": {"broken": {"Zr–O": 1}, "made": {"Zr–O": 3}}, "neighbours_Å": "O 2.20, O 2.23, O 2.45, Zr 2.98, Zr 3.27", "guest's_Bader_charge_e": 0.58, "cell's_moment_μB": 0, "highest_filled_level": {"over_the_film's_valence_edge_eV": 2.57, "share_on_the_guest": 0.3}}, "cell 2": {"from_its_crystal_eV": 2.6, "film's_bonds_changed": "none", "neighbours_Å": "O 2.28, O 2.48, O 2.51", "guest's_Bader_charge_e": 0.69, "cell's_moment_μB": 0}, "cell 3": {"film's_bonds_changed": "none", "neighbours_Å": "O 2.18, O 2.32, O 2.53, Zr 2.88, Zr 3.39", "guest's_Bader_charge_e": 0.56, "cell's_moment_μB": 0, "highest_filled_level": {"over_the_film's_valence_edge_eV": 2.56, "share_on_the_guest": 0.32}}}}, "+1": {"mean_from_its_crystal_eV": {"r²SCAN": 1.41, "r²SCAN+rVV10": 1.13, "PBEsol": 1.15}, "mean_from_the_free_atom_eV": {"r²SCAN": -1.72, "r²SCAN+rVV10": -2.26, "PBEsol": -2.41, "HSE06": -1.6, "DD-PBE0": -1.58}, "r²SCAN_lowest_sites": {"cell 1": {"from_its_crystal_eV": 1.99, "charge_correction_in_that_eV": 0.09, "film's_bonds_changed": {"broken": {"Zr–O": 1}, "made": {"Zr–O": 3}}, "neighbours_Å": "O 2.14, O 2.21, O 2.37, O 2.57, Zr 3.35", "guest's_Bader_charge_e": 1.01, "cell's_moment_μB": 1.0, "guest's_Hirshfeld_moment_μB": 0.28}, "cell 2": {"from_its_crystal_eV": 0.9, "charge_correction_in_that_eV": 0.08, "film's_bonds_changed": {"broken": {"Zr–O": 5}, "made": {"Zr–O": 8}}, "neighbours_Å": "O 2.10, O 2.13, O 2.23, O 2.44, Zr 3.13", "guest's_Bader_charge_e": 1.46, "cell's_moment_μB": 1.0, "atoms_within_3.6_Å_of_the_guest_xyz": "O 1.61 -1.18 -0.64; O 1.67 1.21 0.53; O 0.44 -0.11 2.18; O -0.35 0.22 -2.41; O -0.71 -2.61 -0.73; O 0.15 2.88 -1.01; O -0.83 2.44 1.72; Zr -2.46 -1.93 0.14; Zr 1.00 1.86 2.44; O -3.05 -0.46 -1.13; Zr 3.31 -0.02 -0.21; O 2.40 1.36 -1.89; O -2.13 -1.56 2.18; Zr 1.38 -3.24 -0.73"}, "cell 3": {"charge_correction_in_that_eV": 0.02, "film's_bonds_changed": {"broken": {"Zr–O": 11}, "made": {"Zr–O": 10}}, "neighbours_Å": "O 2.11, O 2.12, O 2.23, O 2.53, Zr 2.87", "guest's_Bader_charge_e": 1.24, "cell's_moment_μB": 1.0, "guest's_Hirshfeld_moment_μB": 0.19, "atoms_within_3.6_Å_of_the_guest_xyz": "O 1.09 0.29 1.78; O 1.81 -0.73 -0.81; O -0.82 -1.58 1.34; O -1.49 1.27 1.61; O -0.08 0.31 -2.65; Zr -1.13 2.03 -1.69; O 0.55 2.76 -0.60; Zr 0.78 -1.75 -2.36; O -2.91 0.94 -1.29; Zr 0.81 -1.69 2.80; Zr -2.45 -0.41 2.29; Zr -1.34 -3.17 0.03; O 1.75 -2.74 1.36; Zr -0.01 1.63 3.13"}}}, "+3": {"mean_from_its_crystal_eV": {"r²SCAN+rVV10": 0.07, "PBEsol": 0.31}, "mean_from_the_free_atom_eV": {"r²SCAN": -2.79, "r²SCAN+rVV10": -3.31, "PBEsol": -3.26, "HSE06": -3.02, "DD-PBE0": -2.95}, "r²SCAN_lowest_sites": {"cell 1": {"from_its_crystal_eV": 1.06, "charge_correction_in_that_eV": 0.65, "film's_bonds_changed": {"broken": {"Zr–O": 1}}, "neighbours_Å": "O 2.03, O 2.06, O 2.19, O 2.20, O 2.26", "guest's_Bader_charge_e": 1.95, "cell's_moment_μB": 1.0, "guest's_Hirshfeld_moment_μB": 0.33, "highest_filled_level": {"over_the_film's_valence_edge_eV": 1.43, "share_on_the_guest": 0.31}, "lowest_empty_level": {"over_the_film's_valence_edge_eV": 2.45, "share_on_the_guest": 0.3}, "atoms_within_3.6_Å_of_the_guest_xyz": "O -0.62 1.83 -0.64; O -1.38 -1.53 0.07; O -0.31 -0.24 -2.15; O -1.29 0.60 1.68; O 1.41 -1.36 1.12; O 2.12 1.14 1.41; Zr 3.03 -0.25 0.09; O 2.39 1.53 -1.21; O 0.75 -2.72 -1.53; Zr 0.10 -3.21 0.43; Zr -2.35 -1.27 2.01; Zr -2.36 0.48 -2.33; Zr -1.93 2.64 0.77; O -3.13 1.22 -0.48; O 2.74 -0.95 -1.79; Zr 0.94 3.19 -1.11; Zr 1.75 0.54 -3.00"}, "cell 2": {"from_its_crystal_eV": -0.12, "charge_correction_in_that_eV": 0.5, "film's_bonds_changed": {"broken": {"Zr–O": 5}, "made": {"Zr–O": 5}}, "neighbours_Å": "O 2.13, O 2.15, O 2.20, O 2.35, O 2.37, O 2.49", "guest's_Bader_charge_e": 2.0, "cell's_moment_μB": 1.0, "guest's_Hirshfeld_moment_μB": 0.39, "highest_filled_level": {"over_the_film's_valence_edge_eV": 1.75, "share_on_the_guest": 0.35}, "lowest_empty_level": {"over_the_film's_valence_edge_eV": 2.52, "share_on_the_guest": 0.34}}, "cell 3": {"charge_correction_in_that_eV": 0.34, "film's_bonds_changed": {"broken": {"Zr–O": 11}, "made": {"Zr–O": 11}}, "neighbours_Å": "O 2.01, O 2.05, O 2.22, O 2.29, O 2.35, O 2.47, Zr 2.90", "guest's_Bader_charge_e": 1.98, "cell's_moment_μB": 1.0, "guest's_Hirshfeld_moment_μB": 0.33, "highest_filled_level": {"over_the_film's_valence_edge_eV": 1.33, "share_on_the_guest": 0.3}, "lowest_empty_level": {"over_the_film's_valence_edge_eV": 2.29, "share_on_the_guest": 0.31}, "atoms_within_3.6_Å_of_the_guest_xyz": "O 1.03 0.00 1.73; O 1.49 -1.18 -0.75; O -0.85 -1.80 0.99; O -1.55 0.86 1.45; O 0.46 2.21 -0.67; O -0.22 -0.08 -2.45; Zr -1.39 1.79 -1.80; Zr 0.63 -2.09 -2.44; Zr -0.13 1.26 3.09; O -3.05 0.56 -1.33; Zr 0.70 -2.04 2.65; Zr -2.59 -0.83 2.12"}}}, "+4": {"mean_from_its_crystal_eV": {"r²SCAN": -0.55, "r²SCAN+rVV10": -0.81, "PBEsol": -0.31}, "mean_from_the_free_atom_eV": {"r²SCAN": -3.68, "r²SCAN+rVV10": -4.2, "PBEsol": -3.88, "HSE06": -4.11, "DD-PBE0": -3.99}, "r²SCAN_lowest_sites": {"cell 1": {"charge_correction_in_that_eV": 1.04, "film's_bonds_changed": {"broken": {"Zr–O": 7}, "made": {"Zr–O": 7}}, "neighbours_Å": "O 2.02, O 2.02, O 2.04, O 2.08, O 2.12, O 2.32", "guest's_Bader_charge_e": 2.54, "cell's_moment_μB": 0}, "cell 2": {"from_its_crystal_eV": -1.43, "charge_correction_in_that_eV": 0.76, "film's_bonds_changed": {"broken": {"Zr–O": 5}, "made": {"Zr–O": 6}}, "neighbours_Å": "O 1.99, O 2.04, O 2.05, O 2.08, O 2.12, O 2.17", "guest's_Bader_charge_e": 2.59, "cell's_moment_μB": 0, "atoms_within_3.6_Å_of_the_guest_xyz": "O -0.01 1.91 0.58; O 0.77 -0.53 1.81; O -0.76 -1.72 -0.83; O 1.59 0.15 -1.33; O -1.47 0.80 -1.30; O -1.82 -0.29 1.13; Zr -1.69 -0.83 -2.69; Zr -1.31 0.28 3.09; Zr -1.38 2.98 -0.83; O 0.64 -3.32 0.84; Zr -2.54 -2.37 0.32; O 2.39 2.07 1.65; Zr -3.52 0.63 -0.02"}, "cell 3": {"charge_correction_in_that_eV": 0.57, "film's_bonds_changed": {"broken": {"Zr–O": 12}, "made": {"Zr–O": 11}}, "neighbours_Å": "O 1.98, O 2.02, O 2.03, O 2.15, O 2.15, O 2.16", "guest's_Bader_charge_e": 2.54, "cell's_moment_μB": 0}}}}, "doubts": ["Some of these results are doubtful; see the notes after them."], "notes_on_the_results": {"doubts": ["At charge +1 in cell 2, in r²SCAN, r²SCAN+rVV10, PBEsol, HSE06 and DD-PBE0, an electron lies in the film, away from the guest."]}, "run_times": ["the guest's starting places, by geometry alone, 3 runs: 14 to 15 s each on 4 vCPUs (Intel Xeon).", "relaxations with a learned potential, and not DFT, 30 runs (109 atoms): 5 to 23 s each on one shared H100.", "relaxations at each charge, in r²SCAN at the searches' cutoff, in our DFT code, 3 runs (109 atoms): 1,896 to 2,501 s each on 8 vCPUs (AMD EPYC).", "relaxations at each charge, in r²SCAN at the searches' cutoff, in our DFT code, 18 runs (109 atoms): 207 to 1,233 s each on 4 vCPUs (AMD EPYC 9755).", "relaxations of the film with the guest taken out, in r²SCAN at the searches' cutoff, in our DFT code, 5 runs (108 atoms): 255 to 694 s each on 4 vCPUs (AMD EPYC 9755).", "single points in r²SCAN, with the search for lower states, in our DFT code, 5 runs (108 atoms): 162 to 354 s each on 8 vCPUs (AMD EPYC 9755).", "single points in r²SCAN, then r²SCAN+rVV10, then PBEsol, with the search for lower states, in our DFT code, 18 runs (108 to 109 atoms): 92 to 780 s each on 8 vCPUs (AMD EPYC, AMD EPYC 9755).", "single points in HSE06, then DD-PBE0, with the search for lower states, in our DFT code, 3 runs (108 atoms): 14 to 18 s each on one H200.", "single points in HSE06, then DD-PBE0, with the search for lower states, in our DFT code, 15 runs (109 atoms): 16 to 46 s each on one H100.", "the free atom in r²SCAN, in our DFT code (1 atoms): 185 s on 8 vCPUs (AMD EPYC).", "the free atom in r²SCAN+rVV10, in our DFT code (1 atoms): 380 s on 8 vCPUs (AMD EPYC).", "the free atom in PBEsol, in our DFT code (1 atoms): 100 s on 8 vCPUs (AMD EPYC).", "the free atom in HSE06, in our DFT code (1 atoms): 107 s on 8 vCPUs (AMD EPYC).", "the free atom in DD-PBE0, in our DFT code (1 atoms): 155 s on 8 vCPUs (Intel Xeon).", "the guest's own crystal, relaxed in r²SCAN, in our DFT code (4 atoms): 27 s on 8 vCPUs (AMD EPYC).", "the guest's own crystal, relaxed in r²SCAN+rVV10, in our DFT code (4 atoms): 42 s on 8 vCPUs (AMD EPYC).", "the guest's own crystal, relaxed in PBEsol, in our DFT code (4 atoms): 17 s on 8 vCPUs (AMD EPYC)."]}